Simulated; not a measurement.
{"formula": "Sb2AsSe2", "space_group": "C2/m", "property": "surface energy and band edges", "of": {"face": "(1 0 0)", "termination": "Se, with Sb at 1.18 Å and As at 2.17 Å beneath it as cut"}, "method": {"name": "r²SCAN+rVV10 on a slab, with HSE06 for the band edges that are marked so", "program": "dft", "known_error": "In our tests on ten faces, ionisation energies were on average 0.4 eV off in HSE06 and 0.8 in r²SCAN, and up to 1.1 and 1.7 too low (MgO), and seven faces' affinities 0.3 and 0.4 eV off on average, and up to 0.9 and 1.2; the surface energy is untested."}, "notes": ["Layers, chains or molecules can stay where the learned potential left them, with forces under the limit, so the outer atoms' moves are unsure.", "The cut isn't flat, but goes round some atoms.", "The cut breaks 7.6 Sb–Se (2.94 Å) bonds per nm², for the two new faces together.", "The slab is bare and stoichiometric. A learned potential (PET-OMat) chose its cut and starting positions, from which r²SCAN+rVV10 relaxed it, with its middle held. A reconstruction may have been missed.", "The values leave out spin–orbit coupling."], "caution": "Some of these results are doubtful; see the notes after them.", "values": {"surface_energy_J_per_m2": 0.5, "ionisation_energy_eV": 4.94, "electron_affinity_eV": 4.84, "ionisation_energy_hse06_eV": 5.02, "electron_affinity_hse06_eV": 4.71, "gap_at_face_eV": 0.11, "tensile_surface_stress_averaged_over_directions_N_per_m": 0.3, "outer_atoms_move_out_from_slab_middle_A": {"Se": 0.03}}, "structure": {"cell": {"a": 11.144, "b": 4.035, "c": 12.978, "beta": 114.29}, "sites": [["Sb", "4i", 0.0875, 0, 0.3982], ["Sb", "4i", 0.288, 0, 0.837], ["As", "4i", 0.1145, 0, 0.0117], ["Se", "4i", 0.328, 0, 0.4207], ["Se", "4i", 0.4805, 0, 0.77]], "relaxed_in": "r²SCAN+rVV10", "starting_structure": "a calculated one, made by putting other elements into a structure from the Materials Project or the Crystallography Open Database and relaxing it with the learned potential PET-OMat", "slab": {"atoms": 40, "thickness_A": 20.3, "surface_cell": {"a": 4.04, "b": 12.98, "gamma": 90.0}}}, "ground_state": {"method": "r²SCAN+rVV10", "program": "dft", "energy_above_hull_meV_per_atom": 0, "magnetic_order": "none"}, "notes_on_the_results": {"notes": ["Another cut of this face, which the learned potential puts about as low or lower, wasn't calculated to the end or failed a check.", "The remaining notes are on the crystal's structure and ground state.", "In r²SCAN+rVV10, a gap as narrow as this crystal's is often half the real one, or less."]}, "run_times": {"this_property": ["The learned potential PET-OMat, first guess at the structure, which DFT may not use (10 atoms): 6 s on 4 vCPUs (Intel Xeon).", "The learned potential PET-OMat, screening and relaxations of candidate slabs, 3 runs (at most 128 atoms): from 53 s (1 face) to 6.0 min (16 faces) on 16 vCPUs (AMD EPYC), summing to 8.2 min.", "r²SCAN+rVV10 relaxation in a fixed cell (30 atoms, 12 k-points, cell with vacuum, 9 steps): 2.0 min on 4 vCPUs (Intel Xeon 6975P-C).", "r²SCAN+rVV10 relaxation in a fixed cell, 8 runs (cell with vacuum): from 37 s (40 atoms, 12 k-points, 4 steps) to 84 s (30 atoms, 27 k-points, 10 steps) on 16 vCPUs (AMD EPYC), summing to 7.7 min.", "r²SCAN+rVV10 single point, 2 runs: 21 s (10 atoms, 147 k-points) and 51 s (30 atoms, 21 k-points, cell with vacuum) on 4 vCPUs (Intel Xeon 6975P-C).", "r²SCAN+rVV10 single point, 13 runs: from 6 s (10 atoms, 147 k-points) to 63 s (30 atoms, 70 k-points, cell with vacuum) on 16 vCPUs, summing to 6.6 min.", "r²SCAN+rVV10 single point with band energies, 3 runs (40 atoms, 21 k-points, cell with vacuum): from 54 s to 78 s (both of those: bands at 21 k-points) on 16 vCPUs (AMD EPYC), summing to 3.4 min.", "r²SCAN+rVV10 single point with band energies (10 atoms, 100 k-points, bands at 1 k-point): 14 s on 4 vCPUs (AMD EPYC).", "HSE06 single point with band energies, 2 runs (10 atoms, 100 k-points): 55 s (bands at 5 k-points) and 56 s (bands at 7 k-points) on 16 vCPUs (AMD EPYC).", "HSE06 single point, 3 runs (30 atoms, 8 k-points, cell with vacuum): 29 min to 2.7 h each on 16 vCPUs (AMD EPYC), summing to 5.6 h.", "Together these used 97 vCPU-hours.", "These runs were for 4 cuts of its faces together."]}}